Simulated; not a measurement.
{"formula": "GeSbTe3", "space_group": "P2_1/m", "property": "band gap", "method": {"name": "HSE06, without phonons or spin–orbit coupling", "program": "dft", "known_error": "In our tests HSE06 closed several narrow gaps, of up to 0.3 eV, and an optical one of 0.75 eV. A zero can also be false where the real crystal has a lower symmetry."}, "notes": ["The calculation keeps the crystal's symmetry, so it could miss a gap that needs orbitals or charges to order, or atoms to pair."], "caution": "The crystal's structure or ground state is in some doubt; see the notes after the results.", "structure": {"cell": {"a": 7.078, "b": 4.097, "c": 10.444, "beta": 89.77}, "sites": [["Ge", "2e", 0.0857, 0.25, 0.2051], ["Sb", "2e", 0.4167, 0.25, 0.8247], ["Te", "2e", 0.079, 0.25, 0.6521], ["Te", "2e", 0.4114, 0.25, 0.3493], ["Te", "2e", 0.7683, 0.25, 0.9962]], "relaxed_in": "r²SCAN+rVV10", "starting_structure": "a calculated one from the Alexandria database"}, "values": {"band_gap_eV": 0.0, "band_gap_with_spin_orbit_eV": null}, "ground_state": {"method": "r²SCAN+rVV10", "program": "dft", "energy_above_hull_meV_per_atom": 41, "band_gap_eV": 0.0, "band_gap_with_spin_orbit_eV": 0.0, "magnetic_order": "none"}, "notes_on_the_results": {"notes": ["HSE06 with spin–orbit coupling wasn't run, since so plain a metal would have no gap with it either.", "The remaining notes are on the crystal's structure and ground state.", "The crystal lies 41 meV per atom above another structure of this formula, one built by analogy with a form of SbSiTe₃, in space group R-3."]}, "run_times": {"this_property": ["HSE06 single point with band energies (10 atoms, 72 k-points, bands at 12 k-points): 8.1 min on 16 vCPUs (AMD EPYC)."]}}